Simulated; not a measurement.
{"formula": "Ca3(BO3)2", "space_group": "R-3c", "property": "spin–orbit splittings at the band edges", "method": {"name": "r²SCAN with spin–orbit coupling", "program": "dft", "known_error": "In our tests on 11 semiconductors with no atom heavier than tellurium, r²SCAN's split-off energies were typically 5% under the measured ones (in Carrier and Wei, arXiv:cond-mat/0403409), while its gaps are usually too narrow, and its spin splittings have had only one test against measurement (Sakano et al., arXiv:1205.3005)."}, "notes": ["The bands, and so the gap, were made self-consistent with spin–orbit coupling, with no atom moved.", "The crystal has an inversion, which with time reversal keeps every level twofold, so no band's spins are split.", "Coordinates of k are in the reciprocal axes of the conventional cell.", "The remaining notes are on the crystal's structure and ground state.", "The gap in r²SCAN is typically 20 to 30% too narrow, by our tests."], "caution": "The crystal's structure or ground state is in some doubt; see the notes after the results.", "structure": {"cell": {"a": 8.624, "c": 11.775}, "sites": [["Ca", "18e", 0.3586, 0, 0.25], ["B", "12c", 0, 0, 0.1175], ["O", "36f", 0.0131, 0.1663, 0.3849]], "relaxed_in": "r²SCAN", "starting_structure": "a measured one from the Crystallography Open Database"}, "values": {"r²SCAN_gap_without_the_coupling_eV": 5.67, "r²SCAN_gap_with_the_coupling_eV": 5.67, "valence_top_at": "near k = (0, 0, 0.75)", "conduction_bottom_at": "Γ", "valence_spin_splitting_meV": 0, "valence_spin_splitting_coefficient_α_eV_Å": 0, "conduction_spin_splitting_meV": 0, "conduction_spin_splitting_coefficient_α_eV_Å": 0}, "ground_state": {"method": "r²SCAN", "program": "dft", "energy_above_hull_meV_per_atom": 0, "magnetic_order": "none"}, "notes_on_the_results": {"notes": ["Without the coupling, neither edge is a threefold level that lies clear of the other bands, so no split-off energy is given.", "The remaining notes are on the crystal's structure and ground state.", "Learned potentials relaxed some other structures of this formula and put them higher, and DFT didn't calculate them, so one may still be lower."]}, "run_times": {"this_property": ["r²SCAN+SOC single point with band energies (22 atoms, 50 k-points, with a search for the band edges): 2.2 min on 16 vCPUs (AMD EPYC)."]}}